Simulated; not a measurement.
{"formula": "CsSbH2Br8", "space_group": "P-1", "property": "refractive index and optical absorption", "method": {"name": "r²SCAN+rVV10 by independent particles, moved to HSE06's gap, without excitons, local fields, phonons or spin–orbit coupling", "program": "dft", "known_error": "In our tests on 54 crystals with direct gaps over 1.2 eV, it missed the refractive index measured below the gap by 3% on average, while Abbe numbers were about a quarter too high, and absorption near the edge was often only half the measured."}, "notes": ["If p, d or f levels of Sb form a band edge, spin–orbit coupling mixes them, which can brighten a weak or forbidden transition, though not one that parity forbids, and can shrink the spread between polarisations.", "The onsets share the error of HSE06's gap. In our tests on 31 oxides and halides of Zn, Cd, Ga, In, Ge, Sn or Sb, HSE06's gap was nearly always narrower than the measured one, by 0.55 eV on average.", "The remaining notes are on the crystal's structure and ground state.", "The gap of a halide in r²SCAN+rVV10 is typically 25 to 35% too narrow, by our tests."], "caution": "Some of these results are doubtful; see the notes after them.", "structure": {"cell": {"a": 6.689, "b": 6.887, "c": 9.798, "alpha": 72.55, "beta": 79, "gamma": 64.55}, "sites": [["Cs", "1a", 0, 0, 0], ["Sb", "1b", 0, 0, 0.5], ["H", "2i", 0.297, 0.2673, 0.2163], ["Br", "2i", 0.2232, 0.2392, 0.458], ["Br", "2i", 0.2289, 0.7267, 0.7144], ["Br", "2i", 0.2892, 0.765, 0.3345], ["Br", "2i", 0.3285, 0.3157, 0.06]], "relaxed_in": "r²SCAN+rVV10", "starting_structure": "a calculated one from the Alexandria database"}, "values": {"refractive_index_at_long_wavelengths": 1.92, "electronic_permittivity": 3.68, "refractive_index_at_589_nm": 2.08, "refractive_index_at_589_nm_by_polarisation": {"at 47° from a": 1.98, "at 27° from c": 2.05, "at 37° from b": 2.19}, "birefringence_at_long_wavelengths": 0.064, "birefringence_at_589_nm": 0.203, "abbe_number": null, "onset_of_direct_absorption_at_1_per_μm_eV": 2.0, "onset_above_band_gap_eV": 0.0, "onset_of_direct_absorption_at_10_per_μm_eV": 2.5, "direct_absorption_at_589_nm_per_μm": 2.0, "efficiency_of_an_ideal_solar_cell_0.5_μm_thick_by_direct_absorption_percent": 21.7}, "ground_state": {"method": "r²SCAN+rVV10", "program": "dft", "energy_above_hull_meV_per_atom": 36, "magnetic_order": "none"}, "notes_on_the_results": {"notes": ["Every transition is moved up by 0.70 eV, which makes the least direct gap 2.00 eV, as in HSE06. That is also its band gap.", "The transition across r²SCAN+rVV10's least direct gap, at Γ, is weak: its Kane energy 2|p|²/m is 0.30 eV, as a mean over polarisations. No transition at that point up to 3.0 eV higher has a mean Kane energy of 1 eV.", "Some polarisation reaches 1 per μm at 2.00 eV, and at 2.39 eV all of them do, a spread of 0.39 eV. The first polarisation lies at 44° from b and the last at 15° from c, 89° apart.", "Up to 9 eV, the mean ε₂, smoothed by 0.1 eV, has peaks of 2.1 at 2.7 eV, 5.5 at 6.1 eV and 5.4 at 7.3 eV.", "Light of 589 nm lies above the direct gap, so the index there is the real part of a complex one, which we haven't tested and which can change fast with the wavelength. The mean index rises by 0.1184 from 656 to 486 nm, for an Abbe number of 9.1, which doesn't count, since the crystal absorbs at or near those wavelengths.", "Sunlight (AM1.5G) offers 14.6 mA/cm² above the band gap of 2.00 eV, of which a film 500 nm thick on a mirror, with no reflection at its front, absorbs 13.9. With only the radiative loss of a perfect absorber with that gap, a film's efficiency would be 21.7%."]}, "run_times": {"this_property": ["HSE06 single point with band energies (12 atoms, 48 k-points, bands at 6 k-points): 16 s on 32 vCPUs (Intel Xeon).", "r²SCAN+rVV10 single point with independent-particle optics (12 atoms, 60 k-points, 109 bands, k·p interpolation between the k-points): 11 s on 16 vCPUs (AMD EPYC).", "r²SCAN+rVV10 single point with independent-particle optics (12 atoms, 60 k-points, 1 k-point for the optics, 20 empty bands): 9 s on 16 vCPUs (AMD EPYC).", "Together these used 14 vCPU-minutes."]}}